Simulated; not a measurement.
{"formula": "Hf2Mn3Si", "space_group": "C2/m", "property": "plasma frequency and Fermi velocity", "method": {"name": "r²SCAN", "program": "The DFT code and BoltzTraP2 26.3.1", "known_error": "In our tests on 28 metals, its plasma frequencies missed the measured ones by 13% in the median and were mostly too high, most of all in the magnets Fe and FeSn, at 1.7 and 2.6 times the measured."}, "notes": ["BoltzTraP2 interpolated the bands from 1630 irreducible k-points. The sums over the Fermi surface are at 300 K, without spin–orbit coupling. The plasma frequency is Drude's, unscreened. All electrons are taken to have one mean free path λ, which isn't calculated. Correlations that make electrons heavier are left out.", "These are the figures of the magnetic order that is given, and can change much with that order.", "The remaining notes are on the crystal's structure and ground state.", "r²SCAN can give a metal moments that are too large, or that the real one lacks, and can choose the wrong order."], "caution": "The crystal's structure or ground state is in some doubt; see the notes after the results.", "structure": {"cell": {"a": 8.543, "b": 5.103, "c": 5.025, "beta": 124.39}, "sites": [["Hf", "4i", 0.3774, 0, 0.6285], ["Mn", "2a", 0, 0, 0], ["Mn", "4e", 0.25, 0.25, 0], ["Si", "2c", 0, 0, 0.5]], "relaxed_in": "r²SCAN", "starting_structure": "a calculated one from the Alexandria database"}, "values": {"plasma_frequency_eV": 3.14, "rms_fermi_velocity_1e5_m_per_s": 2.88, "resistivity_times_mean_free_path_1e-16_ohm_m2": 15.8, "lowest_plasma_frequency_eV": 3.09, "highest_plasma_frequency_eV": 3.21, "resistivity_times_mean_free_path_along_best_axis_1e-16_ohm_m2": 14.7, "resistivity_times_mean_free_path_along_worst_axis_1e-16_ohm_m2": 16.8, "spin_polarisation_of_current_percent": 25}, "ground_state": {"method": "r²SCAN", "program": "dft", "energy_above_hull_meV_per_atom": 60, "magnetic_order": "ferrimagnetic"}, "notes_on_the_results": {"notes": ["The plasma frequency is 3.21 eV at 7° from a, 3.11 along b and 3.09 at 7° from the normal to the ab plane, with a root mean square of 3.14.", "The resistivity times λ is 14.7 × 10⁻¹⁶ Ω m² along [10−1], 16.1 along b and 16.8 at 20° from the normal to the ab plane, with a harmonic mean of 15.8.", "The mean plasma frequency is 2.48 eV for the majority spin and 1.92 eV for the minority spin, which add in squares. In these sums the two spins have 0.29 and 0.39 states per eV and atom, with root-mean-square velocities of 3.52 and 2.32 × 10⁵ m/s. With one relaxation time, the current's spin polarisation is 25%, in favour of the majority spin.", "The remaining notes are on the crystal's structure and ground state.", "Another structure of this formula, one built by analogy with a form of Hf₂Fe₃Si, in space group P6_3/mmc, lies 10 meV per atom below the crystal."]}, "run_times": {"this_property": ["r²SCAN single point with band energies, 6 runs (6 atoms, 10×10×10 k-mesh, spin-polarised): from 22 s (bands at 230 k-points) to 42 s (bands at 595 k-points) on 16 vCPUs (AMD EPYC), summing to 2.9 min.", "BoltzTraP2, band interpolation and Boltzmann transport, 3 runs (6 atoms, 10 bands): from 6 s (230 irreducible k-points) to 17 s (1,630 irreducible k-points) on 4 vCPUs (AMD EPYC), summing to 29 s.", "Together these used 48 vCPU-minutes."]}}